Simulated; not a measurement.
{"formula": "ScMgIr", "space_group": "I4mm", "property": "optical response and colour of a metal", "method": {"name": "r²SCAN", "program": "dft", "known_error": "In our tests on 21 metals, its reflectance near 633 nm missed the measured one by 4 percentage points in the median, but by 19 to 28 in copper, TiN and AuAl₂, and in an earlier test by 38 in VN."}, "notes": ["The spectrum is that of independent particles, without local fields or spin–orbit coupling. The free electrons' damping isn't calculated, but taken as 0.1 eV. The transitions between bands are smeared by 0.1 eV, and their lifetimes, which would smooth peaks and dips, are left out.", "A reflectance is a flat surface's at normal incidence, and the colour is that of its mirror reflection in daylight. They and ε are means over polarisations. The film is free-standing and has that mean ε, and the sunlight is AM1.5G. The sphere is far smaller than the wavelength, and a value for a range is a mean over photon energy."], "caution": "Some of these results are doubtful; see the notes after them.", "values": {"unscreened_plasma_energy_of_free_electrons_eV": null, "polarisation_of_plasmon_and_onset": "none, as they are those of the mean ε", "lowest_plasmon_eV": null, "interband_onset_eV": null, "reflectance_percent": {"450 nm": 44, "550 nm": 45, "633 nm": 48, "650 nm": 50}, "permittivity_at_633_nm": {"ε1": -0.57, "ε2": 13}, "interband_ε2": {"0.5 eV": 47, "0.75 eV": 69, "1 eV": 58, "1.25 eV": 37, "1.5 eV": 24, "2 eV": 13, "3 eV": 14, "5 eV": 8.8}, "plasmonic_quality_−ε1/ε2_at_633_nm": 0.04, "colour_CIELAB": {"L*": 73, "a*": 3, "b*": 1, "C*": 3}, "sunlight_absorbed_by_an_opaque_piece_percent": 44, "daylight_through_a_10_nm_film_percent": 34, "width_of_hyperbolic_range_eV": 0.0, "absorption_of_a_small_sphere_in_water_um2_per_um3": {"400 to 700 nm": 16, "700 to 1350 nm": 5.2}, "mean_interband_ε2_from_800_to_2500_nm": 49}, "structure": {"cell": {"a": 3.202, "c": 10.788}, "sites": [["Sc", "2a", 0, 0, 0], ["Mg", "2a", 0, 0, 0.2796], ["Ir", "2a", 0, 0, 0.6348]], "relaxed_in": "r²SCAN", "starting_structure": "a calculated one from the Alexandria database"}, "ground_state": {"method": "r²SCAN", "program": "dft", "energy_above_hull_meV_per_atom": 116, "magnetic_order": "none"}, "notes_on_the_results": {"notes": ["In this method it is a semimetal, whose few free carriers depend on how the Fermi level is smeared. Their plasma energy comes out about 1.0 eV (0.9 across c and 1.2 along c), which is too rough to count as a value, and the plasmon gets none either.", "Up to 8 eV, the mean ε₂ of the transitions between bands has a local peak of 70 at 0.8 eV. It is already over 1 at 0.3 eV, the lowest energy that is looked at, so no onset is given.", "At 633 nm, by axis, ε is 2.7 + 13i across c and −7.1 + 14i along c. Depending on the polarisation, it reflects 43% across c and 60% along c, a contrast of 18 points by the unrounded values.", "The absorption of a small sphere of it in water has no strong, clear peak between 0.5 and 5 eV, but rises to 57 μm² per μm³ by 5 eV. The sphere's plasmon needs ε₁ near −3.5 and a small ε₂.", "From 1.81 eV to 2.51 eV, ε₁ is negative for one polarisation and positive for another, and that is the widest of several such stretches. But to count as hyperbolic it has to be larger in size than ε₂ in both, and no such range is 0.05 eV wide. Within that stretch it comes nearest at 2.11 eV, where ε is 5.3 + 13i across c and −4.7 + 11i along c.", "The remaining notes are on the crystal's structure and ground state.", "The ground state's bands, in r²SCAN, touch or overlap only slightly, and that functional can close a real gap."]}, "run_times": {"this_property": ["r²SCAN single point with independent-particle optics (3 atoms, 1,125 k-points, 47 bands, k·p interpolation between the k-points): 38 s on 4 vCPUs (Intel Xeon)."]}}